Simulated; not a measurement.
{"formula": "Pb2O3", "space_group": "P2_1/c", "property": "the band gap as a Kohn–Sham gap plus an explicit derivative discontinuity", "method": {"name": "the GLLB-SC potential, starting from the crystal as relaxed in r²SCAN", "program": "GPAW 26.7.0", "run_in": "GLLB-SC", "in_general": "Kuisma and colleagues' potential (2010) models exact exchange, and jumps when an electron is added. It runs self-consistently on the ground state's structure, in any antiferromagnetic order, without spin–orbit coupling. Against measured gaps (Tran and Blaha's list, 2017), at measured cells, ours err by 0.35 eV without bias for 29 common s–p semiconductors. They average 0.8 eV too high for 19 wide-gap insulators, and 0.9 too low for four copper(I) compounds. GPAW gives the levels and the discontinuity, and our own scripts find the band edges. Any check in JDFTx uses pseudopotentials from an atomic solver of our own, since it can't read GPAW's files."}, "structure": {"cell": {"a": 7.601, "b": 5.673, "c": 7.879, "beta": 113.02}, "sites": [["Pb", "4e", 0.0871, 0.2457, 0.1165], ["Pb", "4e", 0.3876, 0.7423, 0.8499], ["O", "4e", 0.0629, 0.0697, 0.3584], ["O", "4e", 0.1907, 0.5899, 0.551], ["O", "4e", 0.3677, 0.1272, 0.7621]], "relaxed_in": "r²SCAN", "starting_structure": "a calculated one from the Materials Project"}, "values": {"band_gap_in_GLLB-SC_in_eV": 1.95, "excess_of_the_least_direct_gap_over_the_band_gap_in_GLLB-SC_in_eV": 0.17}, "notes_on_the_results": {"notes": ["Band gap in GLLB-SC, by GPAW, on the structure that r²SCAN gave: 1.95 eV, indirect, from a point near k = (0, 0.17, 0) to the zone-boundary point k = (0.5, 0, 0). The least direct gap is 2.12 eV, at the zone-boundary point k = (0.5, 0, 0). Here k is in the reciprocal axes of the conventional cell.", "The Kohn–Sham levels lie 1.39 eV apart, and the derivative discontinuity raises the empty ones by 0.56 eV.", "Band gap in r²SCAN itself, by our DFT code in the ground state: 1.41 eV, indirect, from a point near k = (0.06, 0.19, −0.06) to the zone-boundary point k = (0.5, 0, 0)."]}, "run_times": {"this_calculation": ["GPAW, GLLB-SC ground state and band-edge search (20 atoms, 36 k-points): 8.0 min on 16 vCPUs (Intel Xeon)."]}}